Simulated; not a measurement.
{"formula": "CuP3O8", "space_group": "C2/m", "property": "electronic permittivity and Born charges", "method": {"name": "HSE06 perturbation theory, with the ions held, on the structure from r²SCAN", "program": "dft", "known_error": "In our tests of HSE06 on 19 crystals without moments, the electronic permittivity was typically 2% from the measured one, and at worst 35% too low."}, "notes": ["The indices and the reflectance, at normal incidence, hold well below the gap and above the vibrations, and the polarisability is by Clausius and Mossotti's relation. A single permittivity is a mean over directions, and the single index and the reflectance follow from the mean electronic permittivity. The principal indices are listed lowest first, and the birefringence is their spread.", "Tensors have x along a and y in the plane of a and b, and a Born tensor is that of the atom at its site's listed position, with a row for each direction of the field. An element's sites are numbered in the structure's order.", "The remaining notes are on the crystal's structure and ground state.", "r²SCAN binds monovalent Cu in oxides too weakly against divalent Cu and the metal, by about 0.1 eV for each Cu atom in our test against measurement. So it makes Cu₂O unstable against CuO and Cu, though the real one is stable.", "r²SCAN puts Cu's and Ag's filled d levels too high, so such a compound's gap is typically 0.8 to 1.5 eV too narrow, and can close."], "caution": "Some of these results are doubtful; see the notes after them.", "structure": {"cell": {"a": 7.655, "b": 4.846, "c": 8.036, "beta": 100.86}, "sites": [["Cu", "2a", 0, 0, 0], ["P", "2c", 0, 0, 0.5], ["P", "4i", 0.3156, 0, 0.3164], ["O", "4i", 0.2056, 0, 0.4593], ["O", "4i", 0.2182, 0, 0.1395], ["O", "8j", 0.0597, 0.2438, 0.6523]], "relaxed_in": "r²SCAN", "starting_structure": "a calculated one from the Open Quantum Materials Database"}, "values": {"electronic_permittivity": 2.63, "refractive_index": 1.62, "principal_refractive_indices": [1.594, 1.618, 1.653], "birefringence": 0.059, "reflectance_below_the_gap": 0.056, "electronic_polarisability_Å3_per_formula_unit": 12.3, "electronic_permittivity_tensor": [[2.65, 0, 0.1], [0, 2.62, 0], [0.1, 0, 2.62]], "born_charges_e": [{"site": "Cu", "mean": 0.92, "tensor": [[1.03, 0, 0.24], [0, 0.47, 0], [0.36, 0, 1.25]]}, {"site": "P1", "mean": 4.92, "tensor": [[5.22, 0, 0.87], [0, 5.49, 0], [-0.67, 0, 4.05]]}, {"site": "P2", "mean": 3.81, "tensor": [[3.86, 0, -0.11], [0, 3.93, 0], [0.48, 0, 3.64]]}, {"site": "O1", "mean": -1.77, "tensor": [[-2.68, 0, 0.83], [0, -1.14, 0], [0.69, 0, -1.51]]}, {"site": "O2", "mean": -1.35, "tensor": [[-1.25, 0, -0.54], [0, -0.86, 0], [-0.5, 0, -1.94]]}, {"site": "O3", "mean": -1.8, "tensor": [[-1.53, -0.77, -0.37], [-0.79, -2.45, -0.61], [-0.26, -0.61, -1.42]]}]}, "ground_state": {"method": "r²SCAN", "program": "dft", "energy_above_hull_meV_per_atom": 77, "magnetic_order": "none"}, "notes_on_the_results": {"notes": ["The structure's stability wasn't tested in HSE06. In r²SCAN a vibration at Γ is imaginary, at 60i cm⁻¹.", "The remaining notes are on the crystal's structure and ground state.", "The crystal's relaxation moved far from the starting structure."]}, "run_times": {"this_property": ["HSE06 single point (12 atoms, 36 k-points): 19 s on 16 vCPUs (Intel Xeon).", "HSE06 DFPT permittivity and Born charges with their ground state (12 atoms, 36 k-points, further k-points of its own for the field's response): 62 s on 16 vCPUs (Intel Xeon).", "Together these used 22 vCPU-minutes."]}}